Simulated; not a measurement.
{"formula": "RbTaTeO6", "space_group": "P-31c", "property": "band gap", "method": {"name": "HSE06, without phonons or spin–orbit coupling, but for the values that name the coupling", "program": "dft"}, "notes": ["The change that spin–orbit coupling makes to the gap is from HSE06 made self-consistent with it."], "structure": {"cell": {"a": 5.308, "c": 12.531}, "sites": [["Rb", "2b", 0, 0, 0], ["Ta", "2c", "1/3", "2/3", 0.25], ["Te", "2d", "2/3", "1/3", 0.25], ["O", "12i", 0.0087, 0.3978, 0.6626]], "relaxed_in": "r²SCAN", "starting_structure": "a calculated one from the Alexandria database"}, "values": {"band_gap_eV": 4.04, "gap_type": "indirect", "valence_top_at": "M", "conduction_bottom_at": "Γ", "least_direct_gap_eV": 4.08, "least_direct_gap_at": "Γ", "band_gap_with_spin_orbit_eV": 4.04, "gap_type_with_spin_orbit": "indirect, but nearly direct", "least_direct_gap_with_spin_orbit_eV": 4.07}, "ground_state": {"method": "r²SCAN", "program": "dft", "energy_above_hull_meV_per_atom": 87, "band_gap_eV": 2.95, "band_gap_with_spin_orbit_eV": 2.95, "magnetic_order": "none"}, "notes_on_the_results": {"notes": ["The remaining notes are on the crystal's structure and ground state.", "The crystal lies 87 meV per atom above another structure of this formula, one built by analogy with a form of RbTaWO₆, in space group Imma."], "on_the_method": {"known_error": "In our tests on 35 oxides of early transition metals to which it gave over 4 eV, HSE06's gap was always wider than the measured one, mostly an edge of absorption, by 1.0 eV on average."}}, "run_times": {"this_property": ["HSE06 single point with band energies (18 atoms, 48 k-points, bands at 2 k-points): 46 s on 16 vCPUs (Intel Xeon).", "HSE06 single point (18 atoms, 12 k-points): 10 s on 16 vCPUs (AMD EPYC).", "HSE06+SOC single point (18 atoms, 12 k-points): 28 s on 16 vCPUs (AMD EPYC 9R45).", "Together these used 22 vCPU-minutes."]}}